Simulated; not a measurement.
{"step": "Ni(CH2CHCH2)(Cp)* → Ni(cyclo[CCHCHCHCH])(CH2CHCH2)* + H*", "covered_by": "I*, 5 in the cell, or 4.8 a nm²", "abbreviations": {"Cp": "cyclopentadienyl, C5H5"}, "face": "δ-Ni₂Si(100)", "about": "Part of a network of reactions for the thermal atomic layer deposition of Ni2Si on itself. The slab was cut from the crystal at rev-vdW-DF2's lattice (a = 5.016, b = 3.715, c = 7.040 Å), and is 6.9 Å thick, with its lowest 44% of atoms held and Ni outermost. In rev-vdW-DF2 it had the lowest surface energy, by only 1 to 3%, of 57 endings of 9 low-index faces that aren't polar, each in its smallest cell, at chemical potentials midway between those of the film's equilibria with its two neighbouring solids. In rev-vdW-DF2's tests of this slab with Cl, CO and an adatom, a finer k-mesh than the energies' moved an energy of adsorption by up to 0.007 eV (0.5%), a wider cell (where the site was the same) by 0.009 eV (0.7%), and more held layers by 0.07 eV (5.0%), where the percentages are of those energies' mean size. The film is taken to be this form of the crystal, though it may grow in another, or be amorphous.", "method": "Plane-wave PAW DFT in our DFT code. rev-vdW-DF2 made the structures and vibrations, from starts that learned potentials proposed, and r²SCAN+rVV10, optB88-vdW and RPBE are single points on those structures. optB88-vdW is close kin to rev-vdW-DF2, so their agreement shows little. RPBE has no dispersion, so it binds large fragments too weakly, to the slab and to each other. A star marks what is adsorbed. Energies are electronic, with no zero-point energy unless they say so. PET-MAD ran with D3 dispersion. The slab is Ni48Si24, with its lowest 32 atoms held, in a cell of 1.05 nm² by 27.5 Å, with a dipole correction. Its k-mesh is 2×2 shifted for structures and 3×3 for energies, which are extrapolated from a Gaussian smearing of 0.2 eV. Each energy had a search for lower electronic states. rev-vdW-DF2's also tested for a magnet, and the other methods have spin only where it found one. In a bond or a structure the slab's atoms are marked (s) and the layer's (l), and z is from the slab's highest atom under the layer alone. Atoms count as bonded within 1.22 times the sum of their covalent radii plus 0.1 Å, and hollows of different stacking aren't told apart. Wavenumbers are with the slab held still, so by the reduced mass the stretch of a bond to one of its atoms is too low, by up to about half where that atom is much the lighter. The layer is held still too, so the stretch of a heavy atom's bond to one of its light atoms can be several times too low. The layer's copies are spectators, and whatever the equation names is added to them. Every structure has that same count, which stay whole on the slab but are arranged anew, and its energy is taken against the layer alone, as its own search arranged it, which needn't be the lowest way. What is added can squeeze the spectators into the rest of a small cell, which can cost more than on a wide face at this coverage. Only a metal atom that is added, bare or in a complex, may bond to spectators, and not if one of its ligands is their like. Any other bond to one counts as another species, and so as another step. Whether such a layer would form, or last at a process's temperature, isn't tested here. Each reactant and product is at its lowest found, in a cell of its own with the whole layer. But Ni(CH2CHCH2)(Cp)* was sought by landing the free molecule, so a lower form may lie behind a barrier. A path may pass through such a form, and the values still count from the given one.", "the_layer_alone_in_rev-vdW-DF2": {"copies_by_their_bonds": {"I to 2 Ni": 3, "I to 1 Ni and 1 Si": 2}}, "search": "The learned potential PET-MAD began 18 scans and 40 guesses with the bonds half made, tried tops in 64 further arrangements of the spectators, and refined the lowest. DFT tried 2 of its lowest paths, and a lower one may exist. Moves between sites, of the spectators too, are taken to be faster than the step.", "known_errors": ["Against 15 barriers of small molecules on Ru, Rh, Ir and NiAl, derived from measurements (three are those of functionals that match molecular beams, one of them RPBE), the mean absolute error was 0.41 eV (46% of the mean size) in rev-vdW-DF2, 0.50 (55%) in r²SCAN+rVV10, 0.35 (39%) in optB88-vdW and 0.16 (18%) in RPBE. On average rev-vdW-DF2 put the 7 from the gas 0.56 eV (77%) too low, the 5 splittings on the surface 0.29 eV (31%) too low and the 3 recombinations 0.28 eV (22%) too high. In rev-vdW-DF2, 29 differences between them of over 0.2 eV (0.87 on average) were 58% off, and 86% had the right sign. So rev-vdW-DF2 missed our pass mark (0.2 eV and 25%, with differences under 50% off and 85% right in sign). RPBE met it. Trends between faces are barely tested. No measured case had a halogen, a precursor or a large ligand, or was on Mo or a silicide.", "In all 26 whole reactions that were checked against tabulated enthalpies (of metal halides, carbonyls and RuO₄), all four methods put the way from the gaseous precursor to the film too far uphill, by a mean 1.6 to 1.9 eV a molecule (47% to 57% of the mean size). Their spread doesn't show this error, and how it's shared among the steps is unknown.", "That check is of clean faces. Among spectators only two values were checked, water's binding among O on Ru and CO's barrier to burning among O on Rh (with 0.44 of a layer, against the measured 0.5), and the mean absolute error was 0.18 eV (20% of the mean size) in rev-vdW-DF2, 0.33 (37%) in r²SCAN+rVV10, 0.18 (21%) in optB88-vdW and 0.27 (30%) in RPBE. These are too few for a pass.", "A lower arrangement may exist. A fragment that is no step's reactant has seldom had such a start.", "Of 161 random states and tops on covered faces, a search twice as long from another seed found one lower by over 0.1 eV for 29 (18%), by 1.12 eV at most, and only a higher one for 25. It found one for 1 of the 2 that had none.", "In 14 random cases with no spin in the narrower cells, VASP's r²SCAN+rVV10 gave the saddles' heights over their two ends within 0.008 eV of this program's on average (1.0% of their mean size), and 0.04 eV at worst."], "outcome": "The top is a saddle that was converged on DFT's forces, with a negative curvature along its mode. DFT relaxations from its two sides gave the structures before and after it. Those could stop at 0.05 eV/Å, so either may be a shelf and no true minimum.", "top_above_the_reactants_eV": {"covered": {"rev-vdW-DF2": 1.5, "r²SCAN+rVV10": 1.39, "optB88-vdW": 1.88, "RPBE": 2.93, "range": "1.54 eV, 80% of their mean size (0.49 eV without RPBE)"}, "clean": {"rev-vdW-DF2": 1.43, "r²SCAN+rVV10": 1.39, "optB88-vdW": 1.5, "RPBE": 1.56}}, "top_above_the_free_molecule_eV": {"covered": {"rev-vdW-DF2": 0.66, "r²SCAN+rVV10": 0.4, "optB88-vdW": 0.83, "RPBE": 3.56, "range": "3.16 eV, 232% of their mean size (0.43 eV without RPBE)", "signs": "agree"}, "clean": {"rev-vdW-DF2": -1.83, "r²SCAN+rVV10": -2.17, "optB88-vdW": -1.6, "RPBE": 0.26}}, "rise_of_the_top_from_the_clean_face_eV": {"rev-vdW-DF2": 2.49, "r²SCAN+rVV10": 2.57, "optB88-vdW": 2.44, "RPBE": 3.29, "range": "0.85 eV, 32% of their mean size (0.13 eV without RPBE)", "signs": "agree"}, "entrance": "PET-MAD pressed the molecule through the layer onto the slab and lifted it off in several ways, and DFT relaxed only the highest point of the lowest one or two, with the height of its centre held and springs that keep its bonds from stretching far, which can raise it. A point whose layer then moved by over 0.8 Å is passed over, so the easiest way in may be lower. It lay 4.8 Å from the slab, and at -0.19 eV against the free molecule in rev-vdW-DF2. So no clear barrier over the gas was seen, but the potential may hide one further in. The layer moved by up to 0.3 Å in that relaxation, so a point further in may lie higher.", "rates": {"about": "By transition-state theory, at kT/h over the highest in free energy of the top and the two sides, with no tunnelling, diffusion or count of equivalent paths. Where two fragments meet, a constant is per site, and is to be multiplied by both coverages. The adsorbate's atoms vibrate harmonically on a rigid slab, with imaginary modes and those under 50 cm⁻¹ raised to that, which understates the entropy of what is loosely bound. They leave out the layer's own vibrations and the entropy of its arrangements. The products apart have no energy here, so no rise to them is counted.", "°C": [200, 300, 400], "forward": {"rev-vdW-DF2_zero_point_change_to_the_top_eV": -0.21, "rev-vdW-DF2_prefactor_over_the_top_at_300_°C_per_s": "2.8e+11", "log10_rate_constant_per_s": {"rev-vdW-DF2": [-2.3, 0.2, 1.9], "r²SCAN+rVV10": [-1.1, 1.1, 2.7], "optB88-vdW": [-6.4, -3.2, -1.0], "RPBE": [-17.5, -12.4, -8.8], "range": [16.4, 13.5, 11.5], "range_without_RPBE": [5.3, 4.3, 3.7]}}, "from_the_gas": {"about": "Of an ideal gas that is trapped at every collision, and then either leaves or takes this step, on 15 sites a nm². It assumes a free way to where the path begins, which may be a ready hole in the layer, so the real chance may be orders of magnitude lower.", "collisions_per_site_and_s_at_10_Pa": [6300.0, 5700.0, 5300.0], "log10_chance_per_collision_if_the_way_in_is_free": {"rev-vdW-DF2": [-11.7, -10.6, -9.8], "r²SCAN+rVV10": [-9.0, -8.4, -7.9], "optB88-vdW": [-13.5, -12.1, -11.1], "RPBE": [-42.5, -36.1, -31.5], "range": [33.5, 27.7, 23.6], "range_without_RPBE": [4.5, 3.7, 3.2]}}}, "in_rev-vdW-DF2": {"apart": {"Ni(CH2CHCH2)(Cp)*": "C to 1 Ni"}, "along_the_path": {"before": {"eV_against_the_top_on_the_structures_mesh": -0.5, "parting_C12–H13_Å": 1.12, "bonded": "Ni to 2 Ni and 2 Si; C to 1 Ni and 1 Si; H to 1 Ni (×2); C to 1 Ni (×2)"}, "top": {"eV_against_the_top_on_the_structures_mesh": 0.0, "parting_C12–H13_Å": 1.6, "bonded": "Ni to 2 Ni and 2 Si; C to 1 Ni and 1 Si; H to 1 Ni (×2); C to 1 Ni (×2)"}, "after": {"eV_against_the_top_on_the_structures_mesh": -0.19, "parting_C12–H13_Å": 2.23, "bonded": "Ni to 2 Ni and 2 Si; C to 1 Ni and 1 Si; H to 1 Ni; C to 1 Ni (×2); H to 2 Ni"}}, "at_the_top": {"bonds_to_the_slab_Å": {"Ni1–Si(s)": [2.26, 2.66], "Ni1–Ni(s)": [2.5, 2.52], "C2–Si(s)": [2.01], "C2–Ni(s)": [2.18], "H3–Ni(s)": [1.78], "C10–Ni(s)": [2.17], "C12–Ni(s)": [1.96], "H13–Ni(s)": [1.55]}, "own_bonds_Å": {"C2–H3": 1.14, "Ni1–C5": 2.08, "C2–C5": 1.48, "Ni1–C7": 2.1, "C5–C7": 1.39, "Ni1–C12": 1.97, "C10–C12": 1.47, "C12–C14": 1.44, "C14–C16": 1.41, "C10–C18": 1.43, "C16–C18": 1.4}, "bader_charge_e": -0.77, "bader_charges_e": {"Ni1": 0.23, "C2": -0.6, "C5": -0.1, "C7": -0.13, "C10": -0.17, "C12": -0.28, "C14": -0.06, "C16": -0.04, "C18": -0.04}, "work_function_eV": {"the_layer_alone": 5.03, "with_it": 4.57}, "wavenumbers_cm-1": "880i 86 97 114 116 138 175 194 197 239 272 280 350 361 382 415 463 555 611 635 647 699 712 744 800 808 820 867 894 903 924 989 1004 1038 1048 1106 1125 1136 1188 1234 1240 1274 1338 1370 1392 1416 1496 1591 2503 2954 2961 3033 3059 3108 3127 3142 3146", "to_the_nearest_spectators_Å": ["H13–I(l) 2.59", "H11–I(l) 2.67", "H9–I(l) 2.77"], "structure_Å": "Ni1 0.00 0.00 0.84; C2 0.84 -2.73 1.01; H3 0.11 -3.61 0.94; H4 1.77 -3.19 1.35; C5 0.30 -1.73 1.95; H6 1.01 -1.36 2.70; C7 -1.04 -1.37 2.05; H8 -1.40 -0.79 2.90; H9 -1.80 -1.89 1.48; C10 2.36 1.08 1.90; H11 3.20 1.63 1.44; C12 0.97 1.50 1.67; H13 1.42 2.85 0.94; C14 0.30 1.32 2.94; H15 -0.75 1.50 3.13; C16 1.23 0.85 3.89; H17 1.00 0.62 4.93; C18 2.48 0.72 3.27; H19 3.40 0.44 3.77; Ni(s) 1.00 0.48 -1.40; Si(s) -1.32 0.82 -0.80; Si(s) 1.42 -1.71 -0.62; Ni(s) 0.15 2.42 0.15; Ni(s) -0.11 -3.45 -0.82; Ni(s) 2.93 -0.09 0.17; I(l) 2.77 4.80 1.98; I(l) 5.82 2.04 1.66; I(l) -3.38 -4.15 1.76"}}, "notes": ["Ni(CH2CHCH2)(Cp)* is bound differently on the clean face (Ni to 3 Ni and 2 Si; C to 2 Ni; C to 1 Ni (×5)), so the two faces' values are of unlike states.", "In RPBE the reactant lies above the free molecule at this structure, so barriers and rates from that state mean little there."], "doubts": ["Some of these results are doubtful; see the notes after them."], "notes_on_the_results": {"doubts": ["Ni(CH2CHCH2)(Cp)* on the clean face has a ring that lies on the slab, and holds its Ni by only one carbon, so it's well on the way to splitting."]}, "run_times": ["a search for a fragment's layers with the learned potential PET-MAD (82 atoms): 1,012 s on 16 vCPUs (AMD EPYC).", "anneals by molecular dynamics, and relaxations with a learned potential, and not DFT (77 atoms): 121 s on one shared H100.", "relaxations with a learned potential, and not DFT (77 atoms): 2 s on one shared H100.", "rev-vdW-DF2 relaxation of a slab in our DFT code, 5 runs (77 atoms): 70 to 91 s each on 16 vCPUs (AMD EPYC).", "rev-vdW-DF2 single point on a slab in our DFT code, with a search for lower electronic states, 4 runs (77 to 96 atoms): 26 to 693 s each on 16 vCPUs (AMD EPYC, Intel Xeon).", "a search for a fragment's poses with the learned potential PET-MAD (91 atoms): 1,487 s on 16 vCPUs (AMD EPYC).", "a search for a step's saddles with the learned potential PET-MAD, 2 runs (91 to 96 atoms): 1,095 to 1,383 s each on 16 vCPUs (AMD EPYC, Intel Xeon).", "a search for a fragment's poses among spectators with the learned potential PET-MAD (96 atoms): 1,381 s on 16 vCPUs (Intel Xeon).", "rev-vdW-DF2 search for a saddle and its ends in our DFT code, with the learned potential PET-MAD choosing the steps (96 atoms): 901 s on 16 vCPUs (Intel Xeon).", "r²SCAN+rVV10 single point on a slab in our DFT code, with a search for lower electronic states, 2 runs (77 to 96 atoms): 138 to 220 s each on 16 vCPUs (AMD EPYC, Intel Xeon).", "optB88-vdW single point on a slab in our DFT code, with a search for lower electronic states, 2 runs (77 to 96 atoms): 50 to 76 s each on 16 vCPUs (AMD EPYC).", "RPBE single point on a slab in our DFT code, with a search for lower electronic states, 2 runs (77 to 96 atoms): 61 to 78 s each on 16 vCPUs (Intel Xeon).", "rev-vdW-DF2 force constants of an adsorbate by finite differences in our DFT code, 4 runs (96 atoms): 509 to 1,139 s each on 16 vCPUs (AMD EPYC, Intel Xeon)."]}